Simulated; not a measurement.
{"formula": "Rb(H2S)(SH)", "space_group": "P-1", "property": "relaxed structure and formation energy", "method": {"name": "r²SCAN+rVV10", "program": "dft", "known_error": "On layered crystals in our tests, it missed measured formation enthalpies by 0.08 eV per atom and volumes by 1.9% on average. Its competing phases and elements may have used any of our builds. Put on one zero, their energies agreed within 0.13 meV per atom in nine of ten, but about one magnetic run in fifty ended in another state."}, "notes": ["The hull is built from a list of measured and predicted phases of these elements, in the same method. Most of those were relaxed by a learned potential and then loosely by DFT, which in a few left the potential's cell as it was.", "The formation energy leaves out zero-point energy, which matters with so much hydrogen.", "A label such as H1 counts that element's sites, in the structure's order.", "The formation energy is relative to bcc Rb, H₂ molecules and orthorhombic S₈.", "Our list of phases has no other structure of this formula, so none was compared.", "The gap in r²SCAN+rVV10 is typically 20 to 30% too narrow, by our tests."], "values": {"formation_energy_eV_per_atom": -0.54, "energy_above_hull_meV_per_atom": 12, "cohesive_energy_eV_per_atom": 2.87, "band_gap_eV": 4.14, "gap_is_direct": false, "least_direct_gap_eV": 4.15, "density_g_per_cm3": 2.25, "volume_Å3_per_atom": 18.8, "magnetic_order": "none", "dimensions_of_bonding": 3, "is_polar": false, "nearest_neighbours_Å": {"H–S": 1.35, "Rb–S": 3.35}, "neighbours": {"Rb": "8 S at 3.35 to 3.98 Å", "H1": "1 S at 1.39 Å, facing 1 S at 2.24 Å (S–H···S 175°)", "H2": "1 S at 1.37 Å, facing 1 S at 2.41 Å (S–H···S 157°)", "H3": "1 S at 1.35 Å, facing 1 S at 2.97 Å (S–H···S 144°)", "S1": "2 H at 1.37 and 1.39 Å (97° apart) and 4 Rb at 3.38 to 3.98 Å", "S2": "1 H at 1.35 Å and 4 Rb at 3.35 to 3.71 Å"}, "lowest_mixture_of_other_formulas": [{"formula": "H2S", "space_group": "Pbcm", "share_of_atoms": 0.5, "formation_energy_eV_per_atom": -0.175, "structure_is_from": "the Materials Project"}, {"formula": "RbSH", "space_group": "I4/m", "share_of_atoms": 0.5, "formation_energy_eV_per_atom": -0.928, "structure_is_by_analogy": true}], "energy_above_that_mixture_meV_per_atom": 12}, "structure": {"cell": {"a": 5.272, "b": 7.45, "c": 6.89, "alpha": 114.01, "beta": 100.53, "gamma": 105.07}, "sites": [["Rb", "2i", 0.2375, 0.1335, 0.341], ["H", "2i", 0.1519, 0.5816, 0.8375], ["H", "2i", 0.2094, 0.6353, 0.192], ["H", "2i", 0.3543, 0.3345, 0.9012], ["S", "2i", 0.0928, 0.5771, 0.3293], ["S", "2i", 0.4357, 0.1802, 0.9098]], "relaxed_in": "r²SCAN+rVV10", "before_relaxation": {"source": "a calculated one from the Alexandria database", "space_group": "P-1", "cell": {"a": 5.049, "b": 7.798, "c": 7.875, "alpha": 114.67, "beta": 96.98, "gamma": 108.11}, "sites": [["Rb", "2i", 0.2226, 0.1445, 0.3017], ["H", "2i", 0.1473, 0.557, 0.8228], ["H", "2i", 0.2272, 0.6777, 0.2231], ["H", "2i", 0.376, 0.3215, 0.9088], ["S", "2i", 0.0884, 0.6077, 0.3372], ["S", "2i", 0.4764, 0.1901, 0.9352]]}}, "notes_on_the_results": {"notes": ["DFT reaches this structure both by itself and after a learned potential has taken the relaxation's first steps. No distortion of lower symmetry was looked for, except any that an order of spins or orbitals brings, so the crystal may be unstable against one.", "The crystal's strongest bonds, judged by their lengths, formed layers before its relaxation, and now form a three-dimensional network. A bond that joins them, Rb–S, has shortened from 4.83 to 3.71 Å.", "No moments survive from a start with parallel spins.", "The band gap is indirect, from the zone-boundary point k = (0, 0.5, −0.5) to Γ. The least direct gap lies at Γ. Here k is in the reciprocal axes of the conventional cell."]}, "run_times": {"relaxation_and_ground_state": ["The learned potential PET-MAD, first guess at the structure, which DFT may not use (12 atoms): 14 s on 4 vCPUs (AMD EPYC).", "r²SCAN+rVV10 single point, 3 runs (12 atoms): from 7 s (45 k-points, spin-polarised) to 8 s (175 k-points) on 16 vCPUs (AMD EPYC), summing to 23 s.", "r²SCAN+rVV10 relaxation, 3 runs (12 atoms): from 5 s (36 k-points, 2 steps) to 9 s (45 k-points, 8 steps) on 16 vCPUs, summing to 22 s.", "r²SCAN+rVV10 single point with band energies (12 atoms, 45 k-points, bands at 149 k-points): 6 s on 16 vCPUs (AMD EPYC).", "r²SCAN+rVV10 single point with band energies (12 atoms, 45 k-points, bands at 15 k-points): 11 s on 4 vCPUs (Intel Xeon).", "Together these used 15 vCPU-minutes."]}}